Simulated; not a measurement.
{"series": "dissociative adsorption, as a guest atom changes (reaction: PH₃(g) → PH₂* + H*; crystal: Si; face: (001)-2×1; cover of the other sites: none; at the two atoms of one dimer (bare Si and bare Si))", "what_changes": "a guest atom", "about": "These values are gathered from the members' own records, and the series may have further members that aren't given here. A pair of members is compared in the methods that have both. The methods disagree on it if two put it in opposite orders, each by more than any stated margin, and it's otherwise too close to tell if one is within that margin. Signs are counted likewise. A percentage is null where the mean size is within the margin. Agreement between methods doesn't show that they're right.", "quantities": [{"quantity": "the barrier from the lowest earlier minimum on the surface to the saddle, in eV", "methods_and_checks": ["Plane-wave PAW DFT on slabs in the DFT code, with no zero-point terms. A learned potential proposed the structures, r²SCAN+rVV10 converged them, and any other method is a single point on those. This sort of step missed our check against measurements. Against 3 measured activation energies of hydrides' and HCl's sticking on Si(001) and Ge(001), with zero-point terms added and the lowest of our mechanisms for each, r²SCAN+rVV10 was off by 0.33 eV on average (98% of their mean size), and too low in each. On the same structures the error was 0.26 eV (77%) in HSE06-D3(BJ), 0.21 eV (62%) in rev-vdW-DF2, 0.19 eV (57%) in RPBE. An apparent activation energy of sticking is only a rough measure of the saddle's energy from the gas. RPBE has no dispersion term, so can put a state that dispersion binds, as it does a large adsorbed molecule, far too high. The methods' agreement is therefore also counted without it."], "members": [{"member": "none", "r²SCAN+rVV10": 0.71, "HSE06-D3(BJ)": 0.79, "rev-vdW-DF2": 0.69, "RPBE": 0.67}, {"member": "with one As atom in the nearest like top site that isn't bonded to the site", "note": "Its own record lists a doubt.", "r²SCAN+rVV10": 0.76, "HSE06-D3(BJ)": 0.82, "rev-vdW-DF2": 0.73, "RPBE": 0.7}, {"member": "with one As atom just under the site", "note": "Its own record lists a doubt. The program warned of one of its states in HSE06-D3(BJ).", "r²SCAN+rVV10": 0.79, "HSE06-D3(BJ)": 0.89, "rev-vdW-DF2": 0.77, "RPBE": 0.73}, {"member": "with one C atom in the nearest like top site that isn't bonded to the site", "r²SCAN+rVV10": 0.68, "HSE06-D3(BJ)": 0.76, "rev-vdW-DF2": 0.66, "RPBE": 0.64}, {"member": "with one C atom just under the site", "note": "Its own record lists a doubt.", "r²SCAN+rVV10": 0.59, "HSE06-D3(BJ)": 0.63, "rev-vdW-DF2": 0.55, "RPBE": 0.56}, {"member": "with one Ga atom in the nearest like top site that isn't bonded to the site", "note": "Its own record lists a doubt.", "r²SCAN+rVV10": 0.8, "HSE06-D3(BJ)": 0.87, "rev-vdW-DF2": 0.77, "RPBE": 0.73}, {"member": "with one Ga atom just under the site", "note": "Its own record lists a doubt. ", "r²SCAN+rVV10": 0.74, "HSE06-D3(BJ)": 0.84, "rev-vdW-DF2": 0.73, "RPBE": 0.68}, {"member": "with one Ge atom in the nearest like top site that isn't bonded to the site", "note": "Its own record lists a doubt.", "r²SCAN+rVV10": 0.8, "HSE06-D3(BJ)": 0.87, "rev-vdW-DF2": 0.77, "RPBE": 0.74}, {"member": "with one Ge atom just under the site", "r²SCAN+rVV10": 0.71, "HSE06-D3(BJ)": 0.8, "rev-vdW-DF2": 0.7, "RPBE": 0.67}, {"member": "with one P atom in the nearest like top site that isn't bonded to the site", "note": "Its own record lists a doubt.", "r²SCAN+rVV10": 0.76, "HSE06-D3(BJ)": 0.82, "rev-vdW-DF2": 0.73, "RPBE": 0.69}, {"member": "with one P atom just under the site", "note": "Its own record lists a doubt. The program warned of one of its states in HSE06-D3(BJ).", "r²SCAN+rVV10": 0.68, "HSE06-D3(BJ)": 0.71, "rev-vdW-DF2": 0.7, "RPBE": 0.7}, {"member": "with one Sb atom in the nearest like top site that isn't bonded to the site", "note": "Its own record lists a doubt.", "r²SCAN+rVV10": 0.73, "HSE06-D3(BJ)": 0.8, "rev-vdW-DF2": 0.71, "RPBE": 0.69}, {"member": "with one Sb atom just under the site", "note": "Its own record lists a doubt.", "r²SCAN+rVV10": 0.77, "HSE06-D3(BJ)": 0.88, "rev-vdW-DF2": 0.76, "RPBE": 0.73}, {"member": "with one Sn atom in the nearest like top site that isn't bonded to the site", "note": "Its own record lists a doubt.", "r²SCAN+rVV10": 0.89, "HSE06-D3(BJ)": 0.95, "rev-vdW-DF2": 0.85, "RPBE": 0.83}, {"member": "with one Sn atom just under the site", "note": "Its own record lists a doubt.", "r²SCAN+rVV10": 0.75, "HSE06-D3(BJ)": 0.88, "rev-vdW-DF2": 0.75, "RPBE": 0.69}], "agreement": {"margin": 0.03, "all methods but RPBE": {"on_each_member's_sign": {"agree": 15, "disagree": 0}, "on_each_pair's_order": {"agree": 60, "disagree": 1, "too_close_to_tell": 44}}, "all methods": {"on_each_member's_sign": {"agree": 15, "disagree": 0}, "on_each_pair's_order": {"agree": 53, "disagree": 1, "too_close_to_tell": 51}}, "HSE06-D3(BJ) against r²SCAN+rVV10": {"on_each_member's_sign": {"agree": 15, "disagree": 0}, "on_each_pair's_order": {"agree": 64, "disagree": 0, "too_close_to_tell": 41}, "mean_difference": 0.0767, "mean_absolute_difference_as_percent_of_the_mean_size": 10.3, "mean_absolute_difference_in_changes_between_members_as_percent_of_their_mean_size": 40.0}, "rev-vdW-DF2 against r²SCAN+rVV10": {"on_each_member's_sign": {"agree": 15, "disagree": 0}, "on_each_pair's_order": {"agree": 64, "disagree": 0, "too_close_to_tell": 41}, "mean_difference": -0.0193, "mean_absolute_difference_as_percent_of_the_mean_size": 3.0, "mean_absolute_difference_in_changes_between_members_as_percent_of_their_mean_size": 23.0}, "RPBE against r²SCAN+rVV10": {"on_each_member's_sign": {"agree": 15, "disagree": 0}, "on_each_pair's_order": {"agree": 58, "disagree": 0, "too_close_to_tell": 47}, "mean_difference": -0.0473, "mean_absolute_difference_as_percent_of_the_mean_size": 6.7, "mean_absolute_difference_in_changes_between_members_as_percent_of_their_mean_size": 29.3}}}, {"quantity": "the largest rise on the whole way from the reactants to the products, any desorption included, in eV", "methods_and_checks": ["Plane-wave PAW DFT on slabs in the DFT code, with no zero-point terms. A learned potential proposed the structures, r²SCAN+rVV10 converged them, and any other method is a single point on those. This sort of step missed our check against measurements. Against 3 measured activation energies of hydrides' and HCl's sticking on Si(001) and Ge(001), with zero-point terms added and the lowest of our mechanisms for each, r²SCAN+rVV10 was off by 0.33 eV on average (98% of their mean size), and too low in each. On the same structures the error was 0.26 eV (77%) in HSE06-D3(BJ), 0.21 eV (62%) in rev-vdW-DF2, 0.19 eV (57%) in RPBE. An apparent activation energy of sticking is only a rough measure of the saddle's energy from the gas. RPBE has no dispersion term, so can put a state that dispersion binds, as it does a large adsorbed molecule, far too high. The methods' agreement is therefore also counted without it."], "members": [{"member": "none", "r²SCAN+rVV10": 0.71, "HSE06-D3(BJ)": 0.79, "rev-vdW-DF2": 0.69, "RPBE": 0.67}, {"member": "with one As atom in the nearest like top site that isn't bonded to the site", "note": "Its own record lists a doubt.", "r²SCAN+rVV10": 0.76, "HSE06-D3(BJ)": 0.82, "rev-vdW-DF2": 0.73, "RPBE": 0.7}, {"member": "with one As atom just under the site", "note": "Its own record lists a doubt. The program warned of one of its states in HSE06-D3(BJ).", "r²SCAN+rVV10": 0.79, "HSE06-D3(BJ)": 0.89, "rev-vdW-DF2": 0.77, "RPBE": 0.73}, {"member": "with one C atom in the nearest like top site that isn't bonded to the site", "r²SCAN+rVV10": 0.68, "HSE06-D3(BJ)": 0.76, "rev-vdW-DF2": 0.66, "RPBE": 0.64}, {"member": "with one C atom just under the site", "note": "Its own record lists a doubt.", "r²SCAN+rVV10": 0.59, "HSE06-D3(BJ)": 0.63, "rev-vdW-DF2": 0.55, "RPBE": 0.56}, {"member": "with one Ga atom in the nearest like top site that isn't bonded to the site", "note": "Its own record lists a doubt.", "r²SCAN+rVV10": 0.8, "HSE06-D3(BJ)": 0.87, "rev-vdW-DF2": 0.77, "RPBE": 0.73}, {"member": "with one Ga atom just under the site", "note": "Its own record lists a doubt. ", "r²SCAN+rVV10": 0.74, "HSE06-D3(BJ)": 0.84, "rev-vdW-DF2": 0.73, "RPBE": 0.68}, {"member": "with one Ge atom in the nearest like top site that isn't bonded to the site", "note": "Its own record lists a doubt.", "r²SCAN+rVV10": 0.8, "HSE06-D3(BJ)": 0.87, "rev-vdW-DF2": 0.77, "RPBE": 0.74}, {"member": "with one Ge atom just under the site", "r²SCAN+rVV10": 0.71, "HSE06-D3(BJ)": 0.8, "rev-vdW-DF2": 0.7, "RPBE": 0.67}, {"member": "with one P atom in the nearest like top site that isn't bonded to the site", "note": "Its own record lists a doubt.", "r²SCAN+rVV10": 0.76, "HSE06-D3(BJ)": 0.82, "rev-vdW-DF2": 0.73, "RPBE": 0.69}, {"member": "with one P atom just under the site", "note": "Its own record lists a doubt. The program warned of one of its states in HSE06-D3(BJ).", "r²SCAN+rVV10": 0.68, "HSE06-D3(BJ)": 0.71, "rev-vdW-DF2": 0.7, "RPBE": 0.7}, {"member": "with one Sb atom in the nearest like top site that isn't bonded to the site", "note": "Its own record lists a doubt.", "r²SCAN+rVV10": 0.73, "HSE06-D3(BJ)": 0.8, "rev-vdW-DF2": 0.71, "RPBE": 0.69}, {"member": "with one Sb atom just under the site", "note": "Its own record lists a doubt.", "r²SCAN+rVV10": 0.77, "HSE06-D3(BJ)": 0.88, "rev-vdW-DF2": 0.76, "RPBE": 0.73}, {"member": "with one Sn atom in the nearest like top site that isn't bonded to the site", "note": "Its own record lists a doubt.", "r²SCAN+rVV10": 0.89, "HSE06-D3(BJ)": 0.95, "rev-vdW-DF2": 0.85, "RPBE": 0.83}, {"member": "with one Sn atom just under the site", "note": "Its own record lists a doubt.", "r²SCAN+rVV10": 0.75, "HSE06-D3(BJ)": 0.88, "rev-vdW-DF2": 0.75, "RPBE": 0.69}], "agreement": {"margin": 0.03, "all methods but RPBE": {"on_each_member's_sign": {"agree": 15, "disagree": 0}, "on_each_pair's_order": {"agree": 60, "disagree": 1, "too_close_to_tell": 44}}, "all methods": {"on_each_member's_sign": {"agree": 15, "disagree": 0}, "on_each_pair's_order": {"agree": 53, "disagree": 1, "too_close_to_tell": 51}}, "HSE06-D3(BJ) against r²SCAN+rVV10": {"on_each_member's_sign": {"agree": 15, "disagree": 0}, "on_each_pair's_order": {"agree": 64, "disagree": 0, "too_close_to_tell": 41}, "mean_difference": 0.0767, "mean_absolute_difference_as_percent_of_the_mean_size": 10.3, "mean_absolute_difference_in_changes_between_members_as_percent_of_their_mean_size": 40.0}, "rev-vdW-DF2 against r²SCAN+rVV10": {"on_each_member's_sign": {"agree": 15, "disagree": 0}, "on_each_pair's_order": {"agree": 64, "disagree": 0, "too_close_to_tell": 41}, "mean_difference": -0.0193, "mean_absolute_difference_as_percent_of_the_mean_size": 3.0, "mean_absolute_difference_in_changes_between_members_as_percent_of_their_mean_size": 23.0}, "RPBE against r²SCAN+rVV10": {"on_each_member's_sign": {"agree": 15, "disagree": 0}, "on_each_pair's_order": {"agree": 58, "disagree": 0, "too_close_to_tell": 47}, "mean_difference": -0.0473, "mean_absolute_difference_as_percent_of_the_mean_size": 6.7, "mean_absolute_difference_in_changes_between_members_as_percent_of_their_mean_size": 29.3}}}, {"quantity": "the saddle's energy from the gas, in eV", "methods_and_checks": ["Plane-wave PAW DFT on slabs in the DFT code, with no zero-point terms. A learned potential proposed the structures, r²SCAN+rVV10 converged them, and any other method is a single point on those. This sort of step missed our check against measurements. Against 3 measured activation energies of hydrides' and HCl's sticking on Si(001) and Ge(001), with zero-point terms added and the lowest of our mechanisms for each, r²SCAN+rVV10 was off by 0.33 eV on average (98% of their mean size), and too low in each. On the same structures the error was 0.26 eV (77%) in HSE06-D3(BJ), 0.21 eV (62%) in rev-vdW-DF2, 0.19 eV (57%) in RPBE. An apparent activation energy of sticking is only a rough measure of the saddle's energy from the gas. RPBE has no dispersion term, so can put a state that dispersion binds, as it does a large adsorbed molecule, far too high. The methods' agreement is therefore also counted without it."], "members": [{"member": "none", "r²SCAN+rVV10": -0.59, "HSE06-D3(BJ)": -0.63, "rev-vdW-DF2": -0.45, "RPBE": -0.04}, {"member": "with one As atom in the nearest like top site that isn't bonded to the site", "note": "Its own record lists a doubt.", "r²SCAN+rVV10": -0.56, "HSE06-D3(BJ)": -0.61, "rev-vdW-DF2": -0.42, "RPBE": -0.03}, {"member": "with one As atom just under the site", "note": "Its own record lists a doubt. The program warned of one of its states in HSE06-D3(BJ).", "r²SCAN+rVV10": -0.46, "HSE06-D3(BJ)": -0.47, "rev-vdW-DF2": -0.33, "RPBE": 0.08}, {"member": "with one C atom in the nearest like top site that isn't bonded to the site", "r²SCAN+rVV10": -0.58, "HSE06-D3(BJ)": -0.61, "rev-vdW-DF2": -0.44, "RPBE": -0.08}, {"member": "with one C atom just under the site", "note": "Its own record lists a doubt.", "r²SCAN+rVV10": -0.65, "HSE06-D3(BJ)": -0.72, "rev-vdW-DF2": -0.53, "RPBE": -0.12}, {"member": "with one Ga atom in the nearest like top site that isn't bonded to the site", "note": "Its own record lists a doubt.", "r²SCAN+rVV10": -0.5, "HSE06-D3(BJ)": -0.56, "rev-vdW-DF2": -0.37, "RPBE": 0.02}, {"member": "with one Ga atom just under the site", "note": "Its own record lists a doubt. ", "r²SCAN+rVV10": -0.56, "HSE06-D3(BJ)": -0.59, "rev-vdW-DF2": -0.41, "RPBE": -0.03}, {"member": "with one Ge atom in the nearest like top site that isn't bonded to the site", "note": "Its own record lists a doubt.", "r²SCAN+rVV10": -0.57, "HSE06-D3(BJ)": -0.61, "rev-vdW-DF2": -0.42, "RPBE": -0.02}, {"member": "with one Ge atom just under the site", "r²SCAN+rVV10": -0.6, "HSE06-D3(BJ)": -0.65, "rev-vdW-DF2": -0.46, "RPBE": -0.05}, {"member": "with one P atom in the nearest like top site that isn't bonded to the site", "note": "Its own record lists a doubt.", "r²SCAN+rVV10": -0.55, "HSE06-D3(BJ)": -0.61, "rev-vdW-DF2": -0.42, "RPBE": -0.04}, {"member": "with one P atom just under the site", "note": "Its own record lists a doubt. The program warned of one of its states in HSE06-D3(BJ).", "r²SCAN+rVV10": -0.61, "HSE06-D3(BJ)": -0.71, "rev-vdW-DF2": -0.42, "RPBE": 0.0}, {"member": "with one Sb atom in the nearest like top site that isn't bonded to the site", "note": "Its own record lists a doubt.", "r²SCAN+rVV10": -0.57, "HSE06-D3(BJ)": -0.64, "rev-vdW-DF2": -0.43, "RPBE": -0.02}, {"member": "with one Sb atom just under the site", "note": "Its own record lists a doubt. The program warned of one of its states in HSE06-D3(BJ).", "r²SCAN+rVV10": -0.55, "HSE06-D3(BJ)": -0.61, "rev-vdW-DF2": -0.33, "RPBE": 0.04}, {"member": "with one Sn atom in the nearest like top site that isn't bonded to the site", "note": "Its own record lists a doubt.", "r²SCAN+rVV10": -0.53, "HSE06-D3(BJ)": -0.59, "rev-vdW-DF2": -0.39, "RPBE": 0.03}, {"member": "with one Sn atom just under the site", "note": "Its own record lists a doubt.", "r²SCAN+rVV10": -0.56, "HSE06-D3(BJ)": -0.58, "rev-vdW-DF2": -0.4, "RPBE": -0.02}], "agreement": {"margin": 0.03, "all methods but RPBE": {"on_each_member's_sign": {"agree": 15, "disagree": 0}, "on_each_pair's_order": {"agree": 42, "disagree": 2, "too_close_to_tell": 61}}, "all methods": {"on_each_member's_sign": {"agree": 5, "disagree": 2, "too_close_to_tell": 8}, "on_each_pair's_order": {"agree": 37, "disagree": 5, "too_close_to_tell": 63}}, "HSE06-D3(BJ) against r²SCAN+rVV10": {"on_each_member's_sign": {"agree": 15, "disagree": 0}, "on_each_pair's_order": {"agree": 51, "disagree": 0, "too_close_to_tell": 54}, "mean_difference": -0.05, "mean_absolute_difference_as_percent_of_the_mean_size": 8.9, "mean_absolute_difference_in_changes_between_members_as_percent_of_their_mean_size": 51.9}, "rev-vdW-DF2 against r²SCAN+rVV10": {"on_each_member's_sign": {"agree": 15, "disagree": 0}, "on_each_pair's_order": {"agree": 46, "disagree": 1, "too_close_to_tell": 58}, "mean_difference": 0.148, "mean_absolute_difference_as_percent_of_the_mean_size": 26.3, "mean_absolute_difference_in_changes_between_members_as_percent_of_their_mean_size": 50.4}, "RPBE against r²SCAN+rVV10": {"on_each_member's_sign": {"agree": 5, "disagree": 2, "too_close_to_tell": 8}, "on_each_pair's_order": {"agree": 44, "disagree": 1, "too_close_to_tell": 60}, "mean_difference": 0.544, "mean_absolute_difference_as_percent_of_the_mean_size": 96.7, "mean_absolute_difference_in_changes_between_members_as_percent_of_their_mean_size": 62.6}}}, {"quantity": "the adsorption energy, in eV", "methods_and_checks": ["Plane-wave PAW DFT on slabs in the DFT code, with no zero-point terms. A learned potential proposed the structures, r²SCAN+rVV10 converged them, and any other method is a single point on those. This sort of step missed our check against measurements. Against 3 measured activation energies of hydrides' and HCl's sticking on Si(001) and Ge(001), with zero-point terms added and the lowest of our mechanisms for each, r²SCAN+rVV10 was off by 0.33 eV on average (98% of their mean size), and too low in each. On the same structures the error was 0.26 eV (77%) in HSE06-D3(BJ), 0.21 eV (62%) in rev-vdW-DF2, 0.19 eV (57%) in RPBE. An apparent activation energy of sticking is only a rough measure of the saddle's energy from the gas. RPBE has no dispersion term, so can put a state that dispersion binds, as it does a large adsorbed molecule, far too high. The methods' agreement is therefore also counted without it."], "members": [{"member": "none", "r²SCAN+rVV10": -1.3, "HSE06-D3(BJ)": -1.42, "rev-vdW-DF2": -1.14, "RPBE": -0.71}, {"member": "with one As atom in the nearest like top site that isn't bonded to the site", "note": "Its own record lists a doubt.", "r²SCAN+rVV10": -1.32, "HSE06-D3(BJ)": -1.44, "rev-vdW-DF2": -1.15, "RPBE": -0.73}, {"member": "with one As atom just under the site", "note": "Its own record lists a doubt. The program warned of one of its states in HSE06-D3(BJ).", "r²SCAN+rVV10": -1.25, "HSE06-D3(BJ)": -1.36, "rev-vdW-DF2": -1.1, "RPBE": -0.66}, {"member": "with one C atom in the nearest like top site that isn't bonded to the site", "r²SCAN+rVV10": -1.27, "HSE06-D3(BJ)": -1.37, "rev-vdW-DF2": -1.11, "RPBE": -0.71}, {"member": "with one C atom just under the site", "note": "Its own record lists a doubt.", "r²SCAN+rVV10": -1.24, "HSE06-D3(BJ)": -1.35, "rev-vdW-DF2": -1.08, "RPBE": -0.69}, {"member": "with one Ga atom in the nearest like top site that isn't bonded to the site", "note": "Its own record lists a doubt.", "r²SCAN+rVV10": -1.3, "HSE06-D3(BJ)": -1.43, "rev-vdW-DF2": -1.14, "RPBE": -0.71}, {"member": "with one Ga atom just under the site", "note": "Its own record lists a doubt.", "r²SCAN+rVV10": -1.29, "HSE06-D3(BJ)": -1.43, "rev-vdW-DF2": -1.14, "RPBE": -0.71}, {"member": "with one Ge atom in the nearest like top site that isn't bonded to the site", "note": "Its own record lists a doubt.", "r²SCAN+rVV10": -1.36, "HSE06-D3(BJ)": -1.48, "rev-vdW-DF2": -1.19, "RPBE": -0.76}, {"member": "with one Ge atom just under the site", "r²SCAN+rVV10": -1.32, "HSE06-D3(BJ)": -1.44, "rev-vdW-DF2": -1.15, "RPBE": -0.72}, {"member": "with one P atom in the nearest like top site that isn't bonded to the site", "note": "Its own record lists a doubt.", "r²SCAN+rVV10": -1.31, "HSE06-D3(BJ)": -1.44, "rev-vdW-DF2": -1.15, "RPBE": -0.73}, {"member": "with one P atom just under the site", "note": "Its own record lists a doubt. The program warned of one of its states in HSE06-D3(BJ).", "r²SCAN+rVV10": -1.29, "HSE06-D3(BJ)": -1.42, "rev-vdW-DF2": -1.12, "RPBE": -0.7}, {"member": "with one Sb atom in the nearest like top site that isn't bonded to the site", "note": "Its own record lists a doubt.", "r²SCAN+rVV10": -1.3, "HSE06-D3(BJ)": -1.43, "rev-vdW-DF2": -1.14, "RPBE": -0.71}, {"member": "with one Sb atom just under the site", "note": "Its own record lists a doubt. The program warned of one of its states in HSE06-D3(BJ).", "r²SCAN+rVV10": -1.32, "HSE06-D3(BJ)": -1.49, "rev-vdW-DF2": -1.09, "RPBE": -0.69}, {"member": "with one Sn atom in the nearest like top site that isn't bonded to the site", "note": "Its own record lists a doubt.", "r²SCAN+rVV10": -1.43, "HSE06-D3(BJ)": -1.54, "rev-vdW-DF2": -1.24, "RPBE": -0.8}, {"member": "with one Sn atom just under the site", "note": "Its own record lists a doubt.", "r²SCAN+rVV10": -1.31, "HSE06-D3(BJ)": -1.46, "rev-vdW-DF2": -1.15, "RPBE": -0.71}], "agreement": {"margin": 0.03, "all methods but RPBE": {"on_each_member's_sign": {"agree": 15, "disagree": 0}, "on_each_pair's_order": {"agree": 46, "disagree": 7, "too_close_to_tell": 52}}, "all methods": {"on_each_member's_sign": {"agree": 15, "disagree": 0}, "on_each_pair's_order": {"agree": 33, "disagree": 7, "too_close_to_tell": 65}}, "HSE06-D3(BJ) against r²SCAN+rVV10": {"on_each_member's_sign": {"agree": 15, "disagree": 0}, "on_each_pair's_order": {"agree": 50, "disagree": 0, "too_close_to_tell": 55}, "mean_difference": -0.126, "mean_absolute_difference_as_percent_of_the_mean_size": 9.6, "mean_absolute_difference_in_changes_between_members_as_percent_of_their_mean_size": 41.1}, "rev-vdW-DF2 against r²SCAN+rVV10": {"on_each_member's_sign": {"agree": 15, "disagree": 0}, "on_each_pair's_order": {"agree": 48, "disagree": 0, "too_close_to_tell": 57}, "mean_difference": 0.168, "mean_absolute_difference_as_percent_of_the_mean_size": 12.9, "mean_absolute_difference_in_changes_between_members_as_percent_of_their_mean_size": 37.9}, "RPBE against r²SCAN+rVV10": {"on_each_member's_sign": {"agree": 15, "disagree": 0}, "on_each_pair's_order": {"agree": 36, "disagree": 0, "too_close_to_tell": 69}, "mean_difference": 0.591, "mean_absolute_difference_as_percent_of_the_mean_size": 45.2, "mean_absolute_difference_in_changes_between_members_as_percent_of_their_mean_size": 48.0}}}, {"quantity": "the reaction energy, in eV", "methods_and_checks": ["Plane-wave PAW DFT on slabs in the DFT code, with no zero-point terms. A learned potential proposed the structures, r²SCAN+rVV10 converged them, and any other method is a single point on those. This sort of step missed our check against measurements. Against 3 measured activation energies of hydrides' and HCl's sticking on Si(001) and Ge(001), with zero-point terms added and the lowest of our mechanisms for each, r²SCAN+rVV10 was off by 0.33 eV on average (98% of their mean size), and too low in each. On the same structures the error was 0.26 eV (77%) in HSE06-D3(BJ), 0.21 eV (62%) in rev-vdW-DF2, 0.19 eV (57%) in RPBE. An apparent activation energy of sticking is only a rough measure of the saddle's energy from the gas. RPBE has no dispersion term, so can put a state that dispersion binds, as it does a large adsorbed molecule, far too high. The methods' agreement is therefore also counted without it."], "members": [{"member": "none", "r²SCAN+rVV10": -2.39, "HSE06-D3(BJ)": -2.42, "rev-vdW-DF2": -2.14, "RPBE": -1.74}, {"member": "with one As atom in the nearest like top site that isn't bonded to the site", "note": "Its own record lists a doubt.", "r²SCAN+rVV10": -2.43, "HSE06-D3(BJ)": -2.48, "rev-vdW-DF2": -2.2, "RPBE": -1.83}, {"member": "with one As atom just under the site", "note": "Its own record lists a doubt. The program warned of one of its states in HSE06-D3(BJ).", "r²SCAN+rVV10": -2.46, "HSE06-D3(BJ)": -2.55, "rev-vdW-DF2": -2.15, "RPBE": -1.76}, {"member": "with one C atom in the nearest like top site that isn't bonded to the site", "r²SCAN+rVV10": -2.41, "HSE06-D3(BJ)": -2.44, "rev-vdW-DF2": -2.16, "RPBE": -1.8}, {"member": "with one C atom just under the site", "note": "Its own record lists a doubt.", "r²SCAN+rVV10": -2.53, "HSE06-D3(BJ)": -2.64, "rev-vdW-DF2": -2.31, "RPBE": -1.94}, {"member": "with one Ga atom in the nearest like top site that isn't bonded to the site", "note": "Its own record lists a doubt.", "r²SCAN+rVV10": -2.37, "HSE06-D3(BJ)": -2.41, "rev-vdW-DF2": -2.13, "RPBE": -1.76}, {"member": "with one Ga atom just under the site", "note": "Its own record lists a doubt.", "r²SCAN+rVV10": -2.31, "HSE06-D3(BJ)": -2.34, "rev-vdW-DF2": -2.06, "RPBE": -1.71}, {"member": "with one Ge atom in the nearest like top site that isn't bonded to the site", "note": "Its own record lists a doubt.", "r²SCAN+rVV10": -2.36, "HSE06-D3(BJ)": -2.4, "rev-vdW-DF2": -2.12, "RPBE": -1.72}, {"member": "with one Ge atom just under the site", "r²SCAN+rVV10": -2.4, "HSE06-D3(BJ)": -2.44, "rev-vdW-DF2": -2.15, "RPBE": -1.75}, {"member": "with one P atom in the nearest like top site that isn't bonded to the site", "note": "Its own record lists a doubt.", "r²SCAN+rVV10": -2.43, "HSE06-D3(BJ)": -2.48, "rev-vdW-DF2": -2.19, "RPBE": -1.82}, {"member": "with one P atom just under the site", "note": "Its own record lists a doubt. The program warned of one of its states in HSE06-D3(BJ).", "r²SCAN+rVV10": -2.45, "HSE06-D3(BJ)": -2.54, "rev-vdW-DF2": -2.16, "RPBE": -1.74}, {"member": "with one Sb atom in the nearest like top site that isn't bonded to the site", "note": "Its own record lists a doubt.", "r²SCAN+rVV10": -2.44, "HSE06-D3(BJ)": -2.5, "rev-vdW-DF2": -2.19, "RPBE": -1.8}, {"member": "with one Sb atom just under the site", "note": "Its own record lists a doubt. The program warned of one of its states in HSE06-D3(BJ).", "r²SCAN+rVV10": -2.32, "HSE06-D3(BJ)": -2.36, "rev-vdW-DF2": -1.99, "RPBE": -1.65}, {"member": "with one Sn atom in the nearest like top site that isn't bonded to the site", "note": "Its own record lists a doubt.", "r²SCAN+rVV10": -2.33, "HSE06-D3(BJ)": -2.38, "rev-vdW-DF2": -2.09, "RPBE": -1.68}, {"member": "with one Sn atom just under the site", "note": "Its own record lists a doubt.", "r²SCAN+rVV10": -2.35, "HSE06-D3(BJ)": -2.37, "rev-vdW-DF2": -2.09, "RPBE": -1.73}], "agreement": {"margin": 0.03, "all methods but RPBE": {"on_each_member's_sign": {"agree": 15, "disagree": 0}, "on_each_pair's_order": {"agree": 62, "disagree": 4, "too_close_to_tell": 39}}, "all methods": {"on_each_member's_sign": {"agree": 15, "disagree": 0}, "on_each_pair's_order": {"agree": 54, "disagree": 8, "too_close_to_tell": 43}}, "HSE06-D3(BJ) against r²SCAN+rVV10": {"on_each_member's_sign": {"agree": 15, "disagree": 0}, "on_each_pair's_order": {"agree": 72, "disagree": 0, "too_close_to_tell": 33}, "mean_difference": -0.0513, "mean_absolute_difference_as_percent_of_the_mean_size": 2.1, "mean_absolute_difference_in_changes_between_members_as_percent_of_their_mean_size": 39.8}, "rev-vdW-DF2 against r²SCAN+rVV10": {"on_each_member's_sign": {"agree": 15, "disagree": 0}, "on_each_pair's_order": {"agree": 63, "disagree": 0, "too_close_to_tell": 42}, "mean_difference": 0.257, "mean_absolute_difference_as_percent_of_the_mean_size": 10.7, "mean_absolute_difference_in_changes_between_members_as_percent_of_their_mean_size": 44.2}, "RPBE against r²SCAN+rVV10": {"on_each_member's_sign": {"agree": 15, "disagree": 0}, "on_each_pair's_order": {"agree": 57, "disagree": 2, "too_close_to_tell": 46}, "mean_difference": 0.637, "mean_absolute_difference_as_percent_of_the_mean_size": 26.5, "mean_absolute_difference_in_changes_between_members_as_percent_of_their_mean_size": 58.8}}}]}